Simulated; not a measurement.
{"formula": "NaNpSn2I8", "space_group": "P2/m", "property": "relaxed structure and formation energy", "method": {"name": "r²SCAN+U (U = 1 eV on Np)", "program": "dft", "known_error": "On 18 oxides and halides of Np and Pu in our tests, each left out of the fit of its elements' energies, it missed measured formation enthalpies by 0.04 eV per atom on average, but, partly against estimated enthalpies, it put some halides 0.05 to 0.27 too low."}, "notes": ["A learned potential took the relaxation's first steps, and DFT finished it. No distortion of lower symmetry was looked for, except any that an order of spins or orbitals brings, so the crystal may be unstable against one.", "The values with spin–orbit coupling rest on a further run, with no atom moved and the spins started along c. All the others leave it out.", "The hull is built from a list of measured and predicted phases of these elements, in the same method. Most of those were relaxed by a learned potential and then loosely by DFT, which in a few left the potential's cell as it was.", "The energies of the metals with a U, and of O₂, F₂ and Cl₂, each have a shift that is fitted to measured formation enthalpies.", "In our tests on halides, partly against estimated enthalpies, the method favoured trivalent Np too much, by up to 0.25 eV per atom, which bears on the energy above the hull.", "A label such as I1 counts that element's sites, in the structure's order.", "The formation energy is relative to bcc Na, Np's fitted energy, grey Sn and solid I₂.", "Our list of phases has no other structure of this formula, so none was compared.", "The moments on neptunium are the spins alone, without the orbital moment, which opposes the spin and is usually as large or larger. The real moments on neptunium, and their order, may be quite different, or they may vanish.", "Neptunium has no stable isotope, so this crystal is radioactive.", "The formation energy isn't corrected for spin–orbit coupling.", "In our tests on NpO₂ and PuO₂, the gap in r²SCAN+U was 0.9 to 1.4 eV too narrow (against the measured gaps in McCleskey et al., J. Appl. Phys. 113, 013515, 2013).", "With spin–orbit coupling a gap in r²SCAN+U is usually too narrow, so it needn't be nearer the real one than the gap without.", "r²SCAN+U can choose the wrong magnetic order, or give one to a crystal that really has none."], "caution": "Some of these results are doubtful; see the notes after them.", "structure": {"cell": {"a": 7.293, "b": 9.213, "c": 7.726, "beta": 91.04}, "sites": [["Na", "1a", 0, 0, 0], ["Np", "1b", 0, 0.5, 0], ["Sn", "2l", 0.5, 0.2415, 0.5], ["I", "2m", 0.2598, 0, 0.6505], ["I", "2n", 0.2409, 0.5, 0.6671], ["I", "4o", 0.2496, 0.2531, 0.1541]], "relaxed_in": "r²SCAN+U (U = 1 eV on Np)", "before_relaxation": {"source": "a calculated one from the Alexandria database", "space_group": "P2/m", "cell": {"a": 7.348, "b": 9.269, "c": 7.752, "beta": 91.06}, "sites": [["Na", "1a", 0, 0, 0], ["Np", "1b", 0, 0.5, 0], ["Sn", "2l", 0.5, 0.2437, 0.5], ["I", "2m", 0.2627, 0, 0.6502], ["I", "2n", 0.2407, 0.5, 0.6713], ["I", "4o", 0.2463, 0.257, 0.1543]]}}, "values": {"formation_energy_eV_per_atom": -0.964, "energy_above_hull_meV_per_atom": 34, "band_gap_eV": 2.09, "gap_is_direct": true, "least_direct_gap_eV": 2.09, "density_g_per_cm3": 4.84, "volume_Å3_per_atom": 43.25, "magnetic_order": "ferromagnetic", "kind_of_order_is_decided_in_this_method": false, "net_moment_μB_per_formula_unit": 4.0, "band_gap_with_spin_orbit_eV": 1.92, "dimensions_of_bonding": 3, "is_polar": false, "nearest_neighbours_Å": {"Sn–I": 3.07, "Np–I": 3.13, "Na–I": 3.18}, "neighbours": {"Na": "6 I (4 at 3.18 and 2 at 3.33 Å) [NaI₆ octahedron, angles 86 to 94°]", "Np": "6 I (4 at 3.13 and 2 at 3.14 Å) [NpI₆ octahedron, angles 87 to 93°]", "Sn": "6 I (2 at 3.07, 2 at 3.21 and 2 at 3.32 Å) [SnI₆ octahedron]", "I1": "2 Sn at 3.07 Å and 1 Na at 3.33 Å", "I2": "1 Np at 3.14 Å and 2 Sn at 3.32 Å", "I3": "1 Np at 3.13 Å, 1 Na at 3.18 Å and 1 Sn at 3.21 Å"}, "lowest_mixture_of_other_formulas": [{"formula": "SnI2", "space_group": "P6_3mc", "share_of_atoms": 0.458, "formation_energy_eV_per_atom": -0.533, "structure_is_by_analogy": true}, {"formula": "NpI3", "space_group": "Cmcm", "share_of_atoms": 0.333, "formation_energy_eV_per_atom": -1.453, "structure_is_from": "the Materials Project"}, {"formula": "Na6SnI8", "space_group": "Fm-3m", "share_of_atoms": 0.208, "formation_energy_eV_per_atom": -1.294, "structure_is_from": "Alexandria"}], "energy_above_that_mixture_meV_per_atom": 34}, "notes_on_the_results": {"notes": ["Through its 6 I, Na shares edges with 2 Np, and corners with 8 Sn. Through its 6 I, Np shares edges with 2 Na, and corners with 8 Sn. Through its 6 I, Sn shares edges with 2 Sn, and corners with 4 Na and 4 Np.", "The magnetic order is undecided, since the lowest states are too close to rank with confidence. The spins lie 7.3 Å or more apart and hardly couple, so they would be paramagnetic at all but the lowest temperatures.", "Occupations of the f shells' natural orbitals, out of 1 for each spin, with U = 1 eV on Np: Np, majority 1.00 × 4, 0.04 × 2, 0.01 and minority 0.03 × 3, 0.01 × 3, 0.00. These 5f orbitals are found without spin–orbit coupling, which would mix them, so the real states are combinations of them.", "The electrons with a U may settle in several states, and this is the lowest that a search found in this cell.", "The band gap is direct, at the zone-boundary point k = (0.5, 0.5, 0). Both edges of the gap belong to the majority spin. Here k is in the reciprocal axes of the conventional cell."]}, "run_times": {"relaxation_and_ground_state": ["The learned potential PET-OMat, first guess at the structure, which DFT may not use (12 atoms): 12 s on 4 vCPUs (AMD EPYC).", "r²SCAN+U single point, 7 runs (12 atoms, spin-polarised): from 70 s (12 k-points, light settings) to 11 min (24 k-points) on 4 vCPUs, summing to 21 min.", "r²SCAN+U single point, 7 runs (24 atoms, 12 k-points, spin-polarised, light settings): 32 to 98 s each on 16 vCPUs, summing to 7.5 min.", "r²SCAN+U search for the lowest filling of the orbitals, 2 runs (12 atoms, 6 k-points, spin-polarised, light settings): 73 s to 12 min each on 4 vCPUs (Intel Xeon).", "r²SCAN+U relaxation, 4 runs (spin-polarised): from 3.5 min (12 atoms, 24 k-points, 9 steps) to 12 min (24 atoms, 36 k-points, 2 steps) on 16 vCPUs (Intel Xeon), summing to 27 min.", "r²SCAN+U single point with band energies, 4 runs (12 atoms, spin-polarised): from 37 s (72 k-points, bands at 17 k-points) to 2.6 min (72 k-points, bands at 57 k-points) on 16 vCPUs, summing to 5.7 min.", "r²SCAN+U+SOC single point with band energies, 2 runs (12 atoms, 16 k-points): 3.7 min (bands at 14 k-points) and 17 min (with a search for the band edges over many further k-points) on 16 vCPUs (Intel Xeon).", "Together these used 19 vCPU-hours."]}}